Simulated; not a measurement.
{"formula": "Sc3Zr2In3", "space_group": "Immm", "property": "electric field gradients and quadrupole couplings", "method": {"name": "r²SCAN", "program": "dft", "known_error": "In our tests on 74 crystals, none a known magnet or with a U, 83 quadrupole couplings lay typically 10% from the measured ones, but small ones can be far off, and in four salts with nearly degenerate d orbitals Fe's Mössbauer splittings were mostly 1.6 to 3 times too large."}, "notes": ["The gradients are for atoms at rest. Vzz is the tensor's principal value of largest size. A coupling is the size of eQVzz/h, for the isotope's tabulated quadrupole moment Q (Stone, IAEA, INDC(NDS)-0833, 2021). A site's number counts its element's sites in the structure's order.", "Spin–orbit coupling is left out, which can move the gradients at and beside In. In our tests it moved some heavy elements' by next to nothing, and Bi's in Bi₂Se₃ by over half.", "The gradients are those of the magnetic state, whose order, uneven filling of the orbitals or slight distortion can give a site a gradient or an asymmetry that the structure's symmetry forbids. Where it makes a site's atoms differ, the largest is given. An NQR line leaves out the hyperfine field of that order, which would split it."], "caution": "Some of these results are doubtful; see the notes after them.", "structure": {"cell": {"a": 4.297, "b": 4.457, "c": 18.841}, "sites": [["Sc", "2a", 0, 0, 0], ["Sc", "4j", 0.5, 0, 0.3787], ["Zr", "4i", 0, 0, 0.2454], ["In", "2c", 0.5, 0.5, 0], ["In", "4j", 0.5, 0, 0.1279]], "relaxed_in": "r²SCAN", "starting_structure": "a calculated one from the Alexandria database"}, "values": {"sites": {"Sc1": {"Vzz_1e21_V_per_m2": -1.09, "asymmetry": 0.89, "isotope": "45Sc", "quadrupole_coupling_size_MHz": 5.81, "highest_NQR_line_MHz": 1.14}, "Sc2": {"Vzz_1e21_V_per_m2": -1.83, "asymmetry": 0.32, "isotope": "45Sc", "quadrupole_coupling_size_MHz": 9.72, "highest_NQR_line_MHz": 2.06}, "Zr": {"Vzz_1e21_V_per_m2": 0.94, "asymmetry": 0.58, "isotope": "91Zr", "quadrupole_coupling_size_MHz": 3.98, "highest_NQR_line_MHz": 1.13}, "In1": {"Vzz_1e21_V_per_m2": -16.3, "asymmetry": 0.32, "Vzz_axis": "along a", "isotope": "115In", "quadrupole_coupling_size_MHz": 304, "highest_NQR_line_MHz": 50.3}, "In2": {"Vzz_1e21_V_per_m2": -6.65, "asymmetry": 0.25, "Vzz_axis": "along a", "isotope": "115In", "quadrupole_coupling_size_MHz": 124, "highest_NQR_line_MHz": 20.6}}}, "ground_state": {"method": "r²SCAN", "program": "dft", "energy_above_hull_meV_per_atom": 21, "magnetic_order": "antiferromagnetic", "kind_of_order_is_decided_in_this_method": false}, "notes_on_the_results": {"notes": ["By Löwdin's projections, In1's p orbital along the axis of Vzz holds 1.05 electrons, and the two across it 0.75 each on average; In2's p orbital along the axis of Vzz holds 0.98 electrons, and the two across it 0.86 each on average. These counts move charge from anions to cations, so they compare only between sites with like neighbours, and to about 0.03 electron. In our tests such counts followed large changes of a gradient, but not always those of about 10%.", "At Sc1, Sc2 and Zr, a coarser mesh of k-points may change the gradient by up to a quarter, or by 0.04 × 10²¹ V/m² where it is small.", "Where the asymmetry is near 1, Vzz's sign and axis say little.", "The remaining notes are on the crystal's structure and ground state.", "The magnetic order is undecided, since the lowest states are too close to rank with confidence. DFT often gives a metal weak moments that the real one lacks, so this one's may not be real."]}, "run_times": {"this_property": ["r²SCAN single point with electric field gradients, 2 runs (16 atoms, spin-polarised): 66 s (288 k-points) and 1.7 min (588 k-points) on 16 vCPUs (AMD EPYC).", "r²SCAN single point (16 atoms, 288 k-points, spin-polarised): 91 s on 16 vCPUs (AMD EPYC).", "Together these used 69 vCPU-minutes."]}}